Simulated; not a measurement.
{"formula": "Rb2MgZnF6", "space_group": "P4/mmm", "property": "orbital make-up of the electronic states", "method": {"name": "r²SCAN, with Löwdin's projections of the states", "program": "our DFT code", "known_error": "In our tests on 61 crystals, our DFT code and VASP agreed within 0.05 eV on a centre and 1 point on a share nine times in ten, but another choice of orbitals often changes a share by 10 to 60% of itself, and typically moves a centre by 0.1 eV, or by 0.3 for an early metal's d and 0.7 for a metal's p."}, "notes": ["Our DFT code projects the states on free atoms' orbitals, made orthogonal by Löwdin's method, and our own script averages over energy, so counts and shares are approximate.", "A shell's centre is the mean energy of the middle 80% of its filled states, over all its element's atoms, and its marks are the means around their 10% and 90% points. Its count includes its share of the bonds, so a formally empty shell has one too.", "What a shell has below the lowest energy that is counted, as in the 2s bands of N, O and F, is left out, so its count can be short.", "In our tests against measurement (in arXiv:1505.05245 and arXiv:2007.11150), r²SCAN put the d states of Zn and Cd 1.6 to 3.2 eV too high.", "Energies are from the valence-band top, and states are counted down to −12 eV, or −17 for Rb 4p and Zn 3d. A shell may have gaps between its marks, so its centre is a mean and needn't be a level. Weight in a distant band can pull a mark far out, and the centre too.", "The shares of the highest filled and the lowest empty state are means over any states that are degenerate with them. Those within 0.3 eV can differ, since a flatter band nearby can outweigh that state.", "These states are calculated without spin–orbit coupling, which would split Rb 4p.", "The remaining notes are on the crystal's structure and ground state.", "The gap of a halide in r²SCAN is typically 25 to 35% too narrow, by our tests."], "caution": "Some of these results are doubtful; see the notes after them.", "structure": {"cell": {"a": 5.776, "c": 4.083}, "sites": [["Rb", "2e", 0, 0.5, 0.5], ["Mg", "1a", 0, 0, 0], ["Zn", "1c", 0.5, 0.5, 0], ["F", "1b", 0, 0, 0.5], ["F", "1d", 0.5, 0.5, 0.5], ["F", "4j", 0.2472, 0.2472, 0]], "relaxed_in": "r²SCAN", "starting_structure": "a calculated one, made by putting other elements into a structure from the Materials Project or the Crystallography Open Database and relaxing it with the learned potential PET-OMat"}, "values": {"filled_shells": {"Rb 4p": {"electrons_per_atom": 6.0, "centre_eV": -7.19, "lower_mark_eV": -7.4, "upper_mark_eV": -6.3}, "Zn 3d": {"electrons_per_atom": 10.0, "centre_eV": -2.96, "lower_mark_eV": -4.3, "upper_mark_eV": -0.9}, "F 2p": {"electrons_per_atom": 5.8, "centre_eV": -1.97, "lower_mark_eV": -4.0, "upper_mark_eV": -1.0}}, "shares_within_0.3_eV_of_the_valence_band_top_percent": {"F 2p": 59, "Zn 3d": 39, "the rest": 2}, "shares_within_0.3_eV_of_the_conduction_band_bottom_percent": {"F 2p": 5, "the rest": 95}, "shares_of_the_highest_filled_state_percent": {"F 2p": 60, "Zn 3d": 39, "the rest": 1}, "shares_of_the_lowest_empty_state_percent": {"F 2p": 3, "the rest": 97}}, "ground_state": {"method": "r²SCAN", "program": "our DFT code", "energy_above_hull_meV_per_atom": 1, "magnetic_order": "none"}, "notes_on_the_results": {"notes": ["The highest energy at which Rb 4p holds most of the states is −6.88 eV, and the next band begins 1.70 eV above that.", "The rest of the states lies in shells that aren't named, such as most elements' outer s, or in no orbital, as between the atoms. At the conduction-band bottom it is so large that the named shells are a poor description. Most metals' empty p shells aren't projected on, so their neighbours' counts and shares take in part of that weight."]}, "run_times": {"this_property": ["Our DFT code, r²SCAN single point with density of states (10 atoms, 150 k-points, 1,400-point k-mesh for the density of states): 12 s on 16 vCPUs (Intel Xeon)."]}}